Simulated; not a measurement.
{"formula": "MgPd8", "space_group": "I4/mmm", "property": "electric field gradients and quadrupole couplings", "method": {"name": "r²SCAN", "program": "our DFT code", "known_error": "In our tests on 74 crystals, 83 quadrupole couplings of various elements lay typically 10% from the measured ones, and within 25% four times in five, though small ones can be far off."}, "notes": ["The gradients are for atoms at rest. Vzz is the tensor's principal value of largest size. A coupling is the size of eQVzz/h, for the isotope's tabulated quadrupole moment Q (Stone, IAEA, INDC(NDS)-0833, 2021). A site's number counts its element's sites in the structure's order."], "caution": "Some of these results are doubtful; see the notes after them.", "values": {"sites": {"Mg": {"Vzz_1e21_V_per_m2": -0.09, "asymmetry": 0.0, "Vzz_axis": "along c", "isotope": "25Mg", "quadrupole_coupling_size_MHz": 0.413, "highest_NQR_line_MHz": 0.124}, "Pd1": {"Vzz_1e21_V_per_m2": -1.05, "asymmetry": 0.26, "isotope": "105Pd", "quadrupole_coupling_size_MHz": 16.7, "highest_NQR_line_MHz": 4.95}, "Pd2": {"Vzz_1e21_V_per_m2": -1.15, "asymmetry": 0.49, "isotope": "105Pd", "quadrupole_coupling_size_MHz": 18.3, "highest_NQR_line_MHz": 5.26}}}, "structure": {"cell": {"a": 8.323, "c": 3.893}, "sites": [["Mg", "2a", 0, 0, 0], ["Pd", "8h", 0.3342, 0.3342, 0], ["Pd", "8i", 0.3322, 0, 0]], "relaxed_in": "r²SCAN", "starting_structure": "a calculated one from the Open Quantum Materials Database"}, "ground_state": {"method": "r²SCAN", "program": "our DFT code", "energy_above_hull_meV_per_atom": 4, "magnetic_order": "none"}, "notes_on_the_results": {"notes": ["The gradient at Pd1 and Pd2 is what is left of large parts that cancel. In our repeats of gradients over 0.3 × 10²¹ V/m² that passed our other checks, our DFT code's and VASP's sizes differed by over a quarter at 3 of 36 sites of Pd and 12 of 55 of Pt.", "At Pd1 and Pd2, a coarser mesh of k-points may change the gradient by up to a quarter, or by 0.04 × 10²¹ V/m² where it is small."]}, "run_times": {"this_property": ["Our DFT code, r²SCAN single point with electric field gradients (9 atoms, 3,000 k-points): 21 s on 16 vCPUs (AMD EPYC).", "Our DFT code, r²SCAN single point with electric field gradients (9 atoms, 1,440 k-points): 40 s on 4 vCPUs (AMD EPYC).", "Together these used 8.3 vCPU-minutes."]}}